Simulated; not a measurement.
{"formula": "Ga2TeSeS", "space_group": "Cc", "property": "spin–orbit splittings at the band edges", "method": {"name": "r²SCAN with spin–orbit coupling", "program": "dft", "known_error": "In our tests on 11 semiconductors with no atom heavier than tellurium, r²SCAN's split-off energies were typically 5% under the measured ones (in Carrier and Wei, arXiv:cond-mat/0403409), while its gaps are usually too narrow, and its spin splittings have had only one test against measurement (Sakano et al., arXiv:1205.3005)."}, "notes": ["The bands, and so the gap, were made self-consistent with spin–orbit coupling, with no atom moved.", "Coordinates of k are in the reciprocal axes of the conventional cell.", "The remaining notes are on the crystal's structure and ground state.", "Without spin–orbit coupling, a narrow gap in r²SCAN+rVV10 of a compound of Sb, Te, Hg or Tl can be too wide as well as too narrow."], "structure": {"cell": {"a": 11.77, "b": 7.037, "c": 7.201, "beta": 120.04}, "sites": [["Ga", "4a", 0, 0.0655, 0], ["Ga", "4a", 0.1703, 0.4133, 0.4928], ["Te", "4a", 0.2201, 0.1005, 0.6913], ["Se", "4a", 0.0339, 0.4071, 0.103], ["S", "4a", 0.3707, 0.427, 0.126]], "relaxed_in": "r²SCAN+rVV10", "starting_structure": "a calculated one from the Open Quantum Materials Database"}, "values": {"r²SCAN_gap_without_the_coupling_eV": 0.96, "r²SCAN_gap_with_the_coupling_eV": 0.92, "valence_top_at": "near k = (0.01, 0.25, 0)", "conduction_bottom_at": "near k = (0.02, 0, −0.01)", "valence_spin_splitting_meV": 52, "conduction_spin_splitting_meV": 12, "conduction_spin_splitting_coefficient_α_eV_Å": 0.6}, "ground_state": {"method": "r²SCAN+rVV10", "program": "dft", "energy_above_hull_meV_per_atom": 54, "magnetic_order": "none"}, "notes_on_the_results": {"notes": ["Without the coupling, neither edge is a threefold level that lies clear of the other bands, so no split-off energy is given.", "Spins at the valence edge: the band's two branches lie 52 meV apart, with their spins along [3 0 −2]. The edge is a valley away from the k-points at which time reversal makes them meet, so it has no linear coefficient. Of such points the band comes nearest to the edge at Γ, 59 meV lower, near which its branches part by 2αk, with α of 0.39 eV Å roughly along [1 0 −3], 0.19 along [0 1 0], and next to nothing at right angles to both.", "Spins at the conduction edge: the band's two branches lie 12 meV apart. The edge lies 0.010 Å⁻¹ from Γ, where time reversal makes them meet, and 3.9 meV lower than the band there. Near Γ they part by 2αk, with a linear coefficient α of 0.60 eV Å along [1 0 −3], 0.37 along [0 1 0], and next to nothing at right angles to both. The spins circle round the point at right angles to k, in Rashba's pattern. Their component along any one axis makes up at most 74% of their squared length, with each direction of k weighted by its splitting squared. Rashba's pattern makes up 86% of the spins' squared length, with the same weights."]}, "run_times": {"this_property": ["r²SCAN single point, 2 runs (10 atoms): 22 s (48 k-points) and 30 s (144 k-points) on 4 vCPUs (Intel Xeon).", "r²SCAN single point with band energies (10 atoms, 96 k-points, bands at 150 k-points): 24 s on 16 vCPUs (Intel Xeon).", "r²SCAN single point with band energies (10 atoms, 96 k-points, bands at 14 k-points): 35 s on 4 vCPUs (Intel Xeon).", "r²SCAN+SOC single point with band energies (10 atoms, 60 k-points, with a search for the band edges over many further k-points): 86 s on 16 vCPUs (Intel Xeon).", "Together these used 35 vCPU-minutes."]}}